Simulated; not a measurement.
{"material": "amorphous SiO₂/largely crystalline HfO₂ with an oxide layer of 75% In and 25% Ge", "family": "dipole layers between amorphous silica and largely crystalline hafnia", "design": {"dopant": "Ge", "codopant": "In", "share": 75}, "added_cations_1e14_per_cm2": {"Ge": 1.81, "In": 5.44}, "method": "Learned potentials made this structure. NEP89 quenched the two films, and PET-MAD relaxed them, and then, with every mass set to 25 u, melted the middle of the stack at 5000 K, held it at 3200 K for 4.5 ps, cooled it to 1400 K in 9 ps and then to 100 K, and relaxed it. r²SCAN at 500 eV (PAW, Γ point, dipole correction) then relaxed it for up to 12 steps, towards 0.12 eV/Å. Atoms tagged 0 stayed where the potentials put them, and those tagged 2 moved as one body. The undoped stacks' and crystalline oxides' values were calculated beforehand in the DFT code, with the same PAW files. A threshold shift is the vacuum step of a blank, which is the same stack with a layer of HfO₂, less this stack's.", "check_against_measurements": "This method missed its check: for six elements, differences between mean shifts were 0.32 V off, where 0.25 was allowed and predicting no change gives 0.44. That supports a large change's direction, and not its size. The other quantities are unchecked. No measured shift was compared for Ge. No measured shift was compared for In.", "limits": "There is no silicon channel, gate metal or fixed charge, and the layer was put at the interface by hand. The potentials have no explicit long-range electrostatics. PET-MAD's energies favour large dipoles more than r²SCAN's do, so it probably exaggerates differences between layers. The slab's free faces can set its gap. The melt's height is fixed by an assumed volume for each oxide, which the added thickness mostly repeats.", "note": "This is one small glass. Its step scatters from glass to glass by 0.6 to 1.2 V, depending on the layer, so only the mean of many is a prediction. A state's shares are as the DFT code divides it among the atoms, and another division would give other shares.", "zero_of_the_shifts": "The blank only adds HfO₂ to HfO₂, which should shift nothing, yet its vacuum step lies 0.26 ± 0.05 V from that of the stack with no layer, for an unknown cause. So the zero of these shifts is unsure by about that much, and those from the blank were mostly more negative than the measured ones. This layer's mean shift is negative from the blank and positive from the stack with no layer, so the calculation doesn't show which way it moves a threshold.", "threshold_shift_of_all_cells_V": {"mean": -0.143, "standard_error": 0.076, "cells": 127, "mean_from_the_stack_with_no_layer": 0.118}, "r2SCAN": {"vacuum_step_hafnia_less_silica_eV": -1.277, "slab_gap_eV": 3.011, "highest_filled_state_shares": {"O": 0.95, "Si": 0.01, "Hf": 0.03, "In": 0.01, "Ge": 0.0}, "lowest_empty_state_shares": {"O": 0.54, "Si": 0.02, "Hf": 0.03, "In": 0.4, "Ge": 0.0}, "threshold_shift_V": -0.4, "largest_force_left_eV_per_angstrom": 0.088, "dopants": {"Ge": {"effective_coordination_number": 4.47, "oxygen_bond_angstrom": 1.779, "share_of_its_oxygens_on_Si": 0.22, "share_of_its_oxygens_on_Hf": 0.67}, "In": {"effective_coordination_number": 4.9, "oxygen_bond_angstrom": 2.129, "share_of_its_oxygens_on_Si": 0.3, "share_of_its_oxygens_on_Hf": 0.7}}, "Si_O_Si_bridges": 40, "oxygens_on_one_Si": 16, "O_O_bonds": 0}, "structure_from_the_learned_potentials": {"cell_angstrom": [10.5, 10.5, 29.0], "elements": "O O O O Si O O Si Si Si O O Si O O O O Si Si O O O O O Si Si O Si O O O O O Si Si Si O Si Si Si Si O O O O O O Si O O O O O O O O O O Si Si Si O O Si O O Si O O O Si O O O Hf O O Hf O O O Hf O O Hf O Hf Hf O O O O Hf Hf Hf O O O Hf Hf O O O O O O O Hf Hf Hf Hf O O Hf Hf O O O O Hf O O Hf Hf O Hf O Hf O O O Hf O O O O O O Hf O O O O O O O O In O O In Ge O In Ge O O O In In O O In O O", "tags": "010010111110011101101110100110101000000001110010011010100001000001101110212112121222212221121112211222222211111112221111121121121212121222221211111111111111111111111", "positions_angstrom": [[6.782, 2.084, 7.435], [9.44, 7.93, 10.632], [2.41, 1.189, 8.232], [6.141, 0.869, 5.195], [0.058, 7.092, 11.511], [6.708, 7.78, 6.463], [5.628, 5.559, 12.132], [9.162, 2.349, 11.127], [9.938, 4.95, 9.67], [9.492, 1.835, 14.123], [4.645, 2.074, 11.696], [4.824, 8.987, 5.316], [7.979, 6.825, 6.882], [7.657, 2.808, 11.469], [4.761, 6.128, 9.74], [0.437, 5.767, 10.654], [10.348, 5.186, 8.117], [2.7, 0.373, 9.629], [8.241, 7.201, 9.796], [9.706, 1.882, 7.837], [4.102, 10.404, 10.316], [8.229, 0.853, 14.208], [8.447, 5.583, 9.916], [5.014, 4.557, 7.632], [5.316, 0.656, 11.082], [10.426, 5.354, 6.501], [1.465, 5.712, 6.05], [3.215, 2.788, 11.101], [2.047, 9.427, 9.318], [2.702, 5.34, 8.327], [2.244, 1.554, 10.682], [10.083, 3.88, 5.945], [9.928, 3.44, 10.204], [9.359, 0.531, 8.672], [7.016, 2.098, 5.822], [4.957, 0.007, 5.923], [5.346, 5.989, 5.373], [6.513, 0.741, 8.292], [1.21, 9.049, 7.955], [5.143, 7.518, 5.983], [9.977, 2.309, 6.291], [6.789, 7.51, 10.489], [9.885, 2.172, 12.587], [2.584, 3.758, 12.16], [9.336, 6.486, 6.006], [7.905, 10.429, 8.31], [4.404, 7.862, 11.728], [2.366, 6.455, 7.2], [0.948, 1.643, 5.956], [6.086, 10.453, 12.293], [6.217, 1.111, 9.822], [7.331, 5.355, 7.071], [1.822, 9.858, 16.53], [8.602, 1.874, 5.482], [3.874, 3.58, 9.836], [1.222, 7.476, 7.746], [6.362, 3.542, 5.422], [3.753, 7.246, 6.846], [2.174, 0.802, 6.636], [5.428, 6.768, 11.07], [5.979, 4.816, 6.352], [10.334, 9.829, 8.231], [5.356, 10.391, 7.521], [4.13, 4.898, 8.948], [1.809, 9.721, 6.608], [1.43, 7.901, 11.698], [9.173, 7.378, 14.265], [3.577, 0.885, 5.816], [9.331, 0.969, 10.248], [8.893, 6.217, 15.363], [4.825, 10.406, 16.011], [8.545, 7.534, 8.201], [7.712, 5.582, 21.978], [5.974, 4.231, 19.7], [2.46, 6.701, 22.275], [2.493, 6.951, 20.168], [6.464, 0.111, 16.322], [9.462, 1.449, 22.276], [0.657, 4.358, 17.809], [7.71, 8.108, 21.786], [4.271, 1.273, 15.372], [4.21, 4.117, 23.375], [4.202, 2.86, 21.792], [5.96, 8.073, 23.738], [2.46, 1.452, 22.276], [5.927, 6.909, 20.158], [5.962, 6.699, 22.27], [4.21, 9.366, 23.373], [2.463, 5.267, 23.805], [9.494, 1.656, 20.199], [0.263, 9.965, 18.903], [0.707, 8.107, 21.789], [7.544, 8.165, 19.663], [1.157, 9.822, 14.765], [6.266, 0.529, 18.366], [5.964, 5.265, 23.799], [0.708, 2.858, 21.794], [5.848, 9.411, 19.578], [7.768, 3.19, 19.656], [5.961, 1.45, 22.275], [9.461, 2.822, 23.747], [2.458, 8.074, 23.744], [5.96, 0.014, 23.802], [2.462, 0.016, 23.803], [4.21, 0.335, 21.983], [7.71, 2.857, 21.791], [2.61, 9.387, 19.514], [5.891, 5.605, 18.202], [2.174, 0.397, 18.17], [4.186, 3.021, 19.544], [4.223, 8.197, 19.643], [8.159, 9.893, 18.747], [5.18, 2.2, 17.883], [0.71, 9.363, 23.374], [7.711, 9.362, 23.372], [9.461, 0.012, 23.803], [9.819, 6.71, 12.915], [4.052, 4.42, 17.953], [4.267, 10.192, 17.559], [0.749, 3.12, 19.637], [9.447, 7.282, 20.074], [7.711, 0.333, 21.985], [6.804, 9.9, 14.09], [4.327, 3.118, 16.184], [9.46, 8.071, 23.741], [0.872, 8.217, 19.703], [2.469, 1.632, 19.999], [7.712, 4.116, 23.371], [2.591, 3.972, 15.413], [9.46, 5.265, 23.801], [2.659, 2.19, 17.329], [0.711, 4.114, 23.378], [4.283, 6.954, 18.089], [5.96, 2.825, 23.743], [9.542, 4.229, 19.95], [0.711, 0.331, 21.984], [0.713, 5.58, 21.985], [2.459, 2.824, 23.748], [9.463, 6.698, 22.272], [4.202, 8.11, 21.789], [7.968, 4.475, 17.938], [4.21, 5.584, 21.984], [6.018, 1.672, 20.15], [10.269, 8.474, 14.788], [2.574, 9.499, 13.461], [5.937, 4.664, 16.358], [5.062, 3.652, 14.162], [7.904, 4.499, 15.813], [7.515, 6.97, 18.097], [0.262, 1.704, 17.974], [6.103, 3.583, 12.408], [2.909, 7.974, 12.671], [2.868, 6.746, 13.885], [2.414, 5.667, 18.307], [9.42, 0.664, 18.711], [7.996, 1.769, 18.186], [0.766, 6.997, 18.119], [9.378, 3.168, 15.125], [3.39, 4.841, 13.665], [9.534, 5.803, 18.376], [7.824, 8.253, 13.938], [0.38, 1.218, 14.805], [0.944, 2.95, 16.225], [2.424, 4.174, 19.878], [5.024, 9.297, 14.853]]}, "structure_after_r2SCAN": {"cell_angstrom": [10.5, 10.5, 29.0], "elements": "O O O O Si O O Si Si Si O O Si O O O O Si Si O O O O O Si Si O Si O O O O O Si Si Si O Si Si Si Si O O O O O O Si O O O O O O O O O O Si Si Si O O Si O O Si O O O Si O O O Hf O O Hf O O O Hf O O Hf O Hf Hf O O O O Hf Hf Hf O O O Hf Hf O O O O O O O Hf Hf Hf Hf O O Hf Hf O O O O Hf O O Hf Hf O Hf O Hf O O O Hf O O O O O O Hf O O O O O O O O In O O In Ge O In Ge O O O In In O O In O O", "tags": "010010111110011101101110100110101000000001110010011010100001000001101110212112121222212221121112211222222211111112221111121121121212121222221211111111111111111111111", "positions_angstrom": [[6.782, 2.084, 7.435], [9.527, 7.941, 10.617], [2.41, 1.189, 8.232], [6.141, 0.869, 5.195], [0.201, 7.15, 11.461], [6.708, 7.78, 6.463], [5.637, 5.587, 11.983], [9.378, 2.351, 11.07], [10.027, 4.965, 9.674], [9.905, 1.912, 13.972], [4.74, 2.062, 11.696], [4.824, 8.987, 5.316], [7.979, 6.825, 6.882], [7.913, 2.821, 11.517], [4.81, 6.176, 9.619], [0.539, 5.794, 10.634], [10.348, 5.186, 8.117], [2.748, 0.382, 9.626], [8.332, 7.203, 9.791], [9.706, 1.882, 7.837], [4.164, 10.413, 10.304], [8.681, 0.884, 14.055], [8.537, 5.588, 9.966], [5.014, 4.557, 7.632], [5.396, 0.64, 11.083], [10.426, 5.354, 6.501], [1.465, 5.712, 6.05], [3.301, 2.783, 11.142], [2.088, 9.442, 9.293], [2.702, 5.34, 8.327], [2.319, 1.568, 10.69], [10.083, 3.88, 5.945], [10.084, 3.435, 10.108], [9.359, 0.531, 8.672], [7.016, 2.098, 5.822], [4.957, 0.007, 5.923], [5.346, 5.989, 5.373], [6.513, 0.741, 8.292], [1.21, 9.049, 7.955], [5.143, 7.518, 5.983], [9.977, 2.309, 6.291], [6.877, 7.532, 10.434], [10.256, 2.212, 12.426], [2.732, 3.771, 12.22], [9.336, 6.486, 6.006], [7.905, 10.429, 8.31], [4.524, 7.953, 11.538], [2.366, 6.455, 7.2], [0.948, 1.643, 5.956], [6.296, 10.476, 12.223], [6.242, 1.172, 9.807], [7.331, 5.355, 7.071], [2.481, 10.086, 16.279], [8.602, 1.874, 5.482], [3.952, 3.606, 9.879], [1.222, 7.476, 7.746], [6.362, 3.542, 5.422], [3.753, 7.246, 6.846], [2.174, 0.802, 6.636], [5.494, 6.821, 10.926], [5.979, 4.816, 6.352], [10.334, 9.829, 8.231], [5.356, 10.391, 7.521], [4.13, 4.898, 8.948], [1.809, 9.721, 6.608], [1.549, 8.008, 11.557], [9.632, 7.527, 14.316], [3.577, 0.885, 5.816], [9.418, 0.946, 10.24], [9.546, 6.343, 15.447], [5.221, 10.571, 15.826], [8.545, 7.534, 8.201], [8.325, 5.799, 21.632], [6.538, 4.458, 19.388], [3.074, 6.918, 21.929], [3.094, 7.166, 19.81], [6.899, 0.292, 16.02], [10.076, 1.666, 21.93], [1.18, 4.615, 17.491], [8.323, 8.325, 21.44], [4.679, 1.428, 15.164], [4.824, 4.334, 23.029], [4.815, 3.078, 21.446], [6.574, 8.291, 23.392], [3.073, 1.669, 21.93], [6.526, 7.131, 19.801], [6.576, 6.917, 21.924], [4.823, 9.583, 23.027], [3.076, 5.484, 23.459], [10.082, 1.881, 19.859], [0.837, 10.202, 18.62], [1.321, 8.324, 21.443], [8.15, 8.387, 19.316], [1.618, 10.002, 14.615], [6.854, 0.764, 18.081], [6.577, 5.482, 23.452], [1.322, 3.075, 21.448], [6.476, 9.638, 19.284], [8.35, 3.442, 19.334], [6.575, 1.667, 21.929], [10.075, 3.039, 23.4], [3.071, 8.291, 23.398], [6.574, 0.231, 23.455], [3.075, 0.233, 23.456], [4.823, 0.552, 21.636], [8.323, 3.075, 21.444], [3.165, 9.614, 19.27], [6.462, 5.854, 17.9], [2.73, 0.641, 17.958], [4.749, 3.261, 19.221], [4.816, 8.469, 19.284], [8.746, 10.119, 18.371], [5.768, 2.432, 17.572], [1.324, 9.58, 23.027], [8.325, 9.579, 23.025], [10.075, 0.23, 23.457], [10.081, 6.797, 12.923], [4.639, 4.681, 17.659], [4.811, 10.418, 17.422], [1.296, 3.399, 19.316], [10.048, 7.498, 19.697], [8.325, 0.55, 21.638], [7.186, 9.979, 14.004], [4.825, 3.318, 15.928], [10.073, 8.288, 23.395], [1.461, 8.42, 19.361], [3.083, 1.85, 19.714], [8.326, 4.333, 23.025], [3.074, 4.263, 15.267], [10.073, 5.482, 23.454], [3.21, 2.468, 17.144], [1.325, 4.331, 23.032], [4.876, 7.224, 17.74], [6.573, 3.042, 23.397], [10.118, 4.474, 19.608], [1.325, 0.548, 21.637], [1.326, 5.797, 21.638], [3.073, 3.042, 23.402], [10.076, 6.916, 21.925], [4.816, 8.327, 21.442], [8.489, 4.731, 17.672], [4.823, 5.801, 21.637], [6.641, 1.894, 19.817], [10.739, 8.646, 14.708], [2.879, 9.692, 13.165], [6.468, 4.867, 16.036], [5.386, 3.786, 13.96], [8.402, 4.602, 15.573], [8.069, 7.241, 17.728], [0.839, 1.924, 17.654], [6.264, 3.611, 12.173], [3.052, 8.108, 12.474], [3.02, 6.899, 13.7], [2.984, 5.905, 17.933], [9.993, 0.898, 18.372], [8.579, 2.009, 17.84], [1.384, 7.277, 17.723], [9.813, 3.289, 14.893], [3.746, 5.053, 13.451], [10.094, 6.114, 17.824], [8.224, 8.321, 14.066], [0.825, 1.366, 14.643], [1.465, 3.166, 15.961], [2.991, 4.407, 19.54], [5.384, 9.383, 14.75]]}, "run_times": ["melt and quench of 2 cells with the learned potential PET-MAD, 64 runs (165 atoms): 2,403 to 6,592 s each on 4 vCPUs (AMD EPYC, Intel Xeon).", "r²SCAN relaxation, 128 runs (165 atoms): 144 to 1,420 s each on 16 vCPUs (AMD EPYC, Intel Xeon).", "HSE06 single point, 4 runs (165 atoms): 436 to 690 s each on 16 vCPUs (AMD EPYC, Intel Xeon)."]}